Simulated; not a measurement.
{"subject": "A step of wet etching: the Si–O bond of Si(OH)₂F–OSi(OH)₃, attacked in water by HF with HCl, with 3 further water molecules", "context": "The cluster is a free molecule that stands for one site of SiO₂, with no lattice to hold it. The etchant is met in HF–HCl cleans. Clusters and etchants are crossed systematically, so this needn't be a workable etch, and one step's rate isn't a film's etch rate.", "cluster_smiles": "O[Si](O)(O)[O:2][Si:1](O)(O)F", "etchant_smiles": "[FH:3].Cl", "numbered_atoms": "1 is the centre, 2 leaves it, and 3 or an atom like it attacks. Protons on N, O, S and halogens are free to move, so the names are of the starting forms.", "total_charge": 0, "method": {"search": "A learned potential (OrbMol-v2), with a correction for the solvent that we fitted to DFT, searched at random for the complexes, intermediates and saddles, with protons passing directly or by way of the other molecules. It kept only paths on which the named etchant breaks the named bond, though a water may bind the centre too, and which leave the cluster's other bonds whole. So an attack by another of the molecules, on another bond or on a capping group may be faster. Most of that search ran on a quicker network that we taught to copy the potential, which then refined the lowest. All structures are closed shells, so no path by way of radicals, or of the solid's own electrons and holes, was searched.", "structures_and_vibrations": "B3LYP-D4 in PySCF, in a C-PCM continuum of water with SMD's radii (but at least 2 Å for metals), then converged the lowest candidates, followed each saddle downhill to both its ends by relaxations in short steps, and gave the vibrations, by differences of its forces. Its basis is def2-SVP on H to F, and def2-TZVP on heavier atoms without the main groups' f functions, with diffuse functions on N, chalcogens and halogens. Every structure, vibration and energy here is from DFT or beyond. ", "energies": "Final energies are single points by PySCF, in the def2-TZVPD basis with density fitting, in SMD's continuum of water at 25 °C, with SMD18's radii for Br and I and at least 2 Å for each metal. Elements past Kr have def2's scalar-relativistic core potentials, and there is no other relativity, no spin–orbit coupling and no counterpoise correction. The second continuum is C-PCM, with 1.2 times the van der Waals radii (1.32 Å for H, and at least 2.4 Å for metals) and no surface tensions. The values in a vacuum are on the same structures. There most ions with two or more negative charges don't bind their last electrons, which only the basis holds in. CCSD(T) is a composite estimate of its basis limit in a vacuum, with ωB97M-V's solvation energy added: Hartree–Fock in quadruple zeta, MP2's correlation extrapolated from triple and quadruple zeta (both by PySCF), and Psi4's DLPNO-CCSD(T) less its local MP2 in triple zeta, with its normal cut-offs, but for a tight one on pairs and looser ones on triples. The bases are jun-cc-pV(n+d)Z for H, B to F and Al to Cl, cc-pwCVnZ for the d block, and aug-cc-pwCVnZ less its highest diffuse shell for the heavier p block, with core potentials from Cu on. The d block's outer cores and the heavier p block's d shells are correlated, and other cores are frozen. On 14 small reactions of ours, the local approximation was 0.014 eV (0.6% of their mean size) from canonical CCSD(T) on average, and at most 0.04 eV (3%), and bound every complex a little too weakly.", "charges_and_bond_orders": "Charges, Wiberg's bond orders (both in intrinsic atomic orbitals) and frontier levels are ωB97M-V's in SMD. Atoms are numbered by their lines in that point's own structure, and angles are in degrees.", "free_energies": "A free energy adds to each method's energy the zero-point and thermal terms of a rigid rotor and harmonic oscillator, with Grimme's free-rotor entropy for soft modes, at 1 mol/L. Each state is the lowest arrangement that was found for it, with no symmetry number or entropy of conformers, so values are for one bond. Changes of conformer and of hydrogen bonds, the moves of protons away from an intermediate's centre or within the reactants' and products' complexes, and a metal's uptake of water are all taken to be fast.", "barriers_and_rates": "The barrier is the largest rise in free energy along the path, from the separate reactants, their complex, or any intermediate that is reached before that rise's top. B3LYP-D4, with estimated thermal terms, judges which minima off the path are so reached. But where such a minimum seemed deep enough to raise the barrier, and its way in lay within about 30 kJ/mol of that top, ωB97M-V at 25 °C settles it for all methods. Every method's barrier is along the path that is lowest by ωB97M-V, which needn't be its own lowest. Rates are Eyring's, with no tunnelling or recrossing. The continuum is that of pure water at 25 °C at every temperature, which is a rough stand-in for a hot or concentrated bath, and its own entropy is counted in the energy. Bringing molecules together costs a gas's entropy here, so a barrier from the separate reactants probably grows too fast with temperature, by roughly 15 kJ/mol in 100 K, and these rates give no reliable activation energy."}, "known_errors": "These calculations missed their check against measurements, in every method. On 31 measured rates of molecules in water, ωB97M-V's barriers are 13 kJ/mol (17%) off on average, which is over a hundredfold in rate. It orders 49 of 53 clearly different pairs of molecules' rates rightly, but its differences are about as far off as the measured ones are large. Against 19 etch rates of Si, Ge and their compounds, each taken as one site's barrier, it's 27 kJ/mol (30%) off, and orders only 16 of 21 clear pairs rightly, so it doesn't predict selectivities. Its 22 activation energies are 30 kJ/mol (51%) too low on average. No molecule tested an oxidation, fluoride's attack on Si, or any bond of Si or Ge but Si–O, and nothing tested HfO₂, ZrO₂, a low-k film or any III–V compound but AlN. For Si–O bonds, ωB97M-V's barriers are 13 kJ/mol (19%) too high on average for four methylsiloxanes with H₃O⁺ and OH⁻, but 30 (30%) too low against six etch rates of silica. In our own tests, three new searches in place of the one, with an earlier and less thorough way of following them up, moved 102 barriers by 4 kJ/mol (6%) on average, 13 of them by over 10, and by at most 26. Converging and vibrating the structures again in a triple-zeta basis on every atom moved 21 smaller cases' barriers by 1.2 kJ/mol (1.4%) on average, and by at most 4. The forces leave out the grid's response. Adding it, on a finer grid, moved 34 structures' free energies by 0.3 kJ/mol on average (0.4% of a typical barrier), and by at most 3.", "separate_reactants": {"about": "The zero of every level is the cluster alone at 1 mol/L, and the etchant together with its waters at 1 mol/L, each in the continuum. That leaves out the coming together of Cl⁻, H₃O⁺ and HF from a dilute bath, whose free energy is +45 kJ/mol by ωB97M-V at 1 mol/L, from three waters round each.", "cluster": {"centre": "Si6", "centre's_charge": 2.04, "centre's_neighbours": [{"atoms": "Si6–O5", "group": "O(Si), which leaves", "length_ang": 1.609, "bond_order": 0.73, "charge": -1.03, "hydrogen_bonds_accepted": 0}, {"atoms": "Si6–O7", "group": "OH", "length_ang": 1.621, "bond_order": 0.78, "charge": -0.91, "hydrogen_bonds_accepted": 0, "angle_from_the_leaving_atom": 114}, {"atoms": "Si6–O8", "group": "OH", "length_ang": 1.618, "bond_order": 0.78, "charge": -0.91, "hydrogen_bonds_accepted": 0, "angle_from_the_leaving_atom": 109}, {"atoms": "Si6–F9", "group": "F", "length_ang": 1.608, "bond_order": 0.63, "charge": -0.58, "hydrogen_bonds_accepted": 0, "angle_from_the_leaving_atom": 106}], "highest_filled_eV": -11.588, "lowest_empty_eV": 0.46, "imaginary_modes_counted_as_real_per_cm": ["20i"]}, "etchant_with_its_waters": {"molecules": "Cl⁻ + HF + H₃O⁺ + 2 H₂O", "highest_filled_eV": -9.801, "imaginary_modes_counted_as_real_per_cm": ["38i"]}}, "mechanism": "associative: the centre takes a new group, and the bond breaks afterwards", "lowest_path_found": [{"point": "the reactants' complex", "molecules": "Si₂H₅O₆F + F⁻ + Cl⁻ + 2 H₃O⁺ + H₂O", "free_energy_at_25_C_kJ_per_mol": {"ωB97M-V": 14.3, "PBE0-D3(BJ)": 6.2, "r²SCAN-D4": 5.3, "LC-ωPBE-D3(BJ)": 16.7}, "energy_without_thermal_terms_by_ωB97M-V_kJ_per_mol": -73.4, "centre": "Si6", "centre's_charge": 2.02, "centre's_neighbours": [{"atoms": "Si6–O5", "group": "O(Si), which leaves", "length_ang": 1.614, "bond_order": 0.72, "charge": -1.02, "hydrogen_bonds_accepted": 0}, {"atoms": "Si6–O7", "group": "OH", "length_ang": 1.61, "bond_order": 0.81, "charge": -0.93, "hydrogen_bonds_accepted": 0, "angle_from_the_leaving_atom": 115}, {"atoms": "Si6–O8", "group": "OH", "length_ang": 1.633, "bond_order": 0.74, "charge": -0.89, "hydrogen_bonds_accepted": 1, "angle_from_the_leaving_atom": 111}, {"atoms": "Si6–F9", "group": "F", "length_ang": 1.603, "bond_order": 0.63, "charge": -0.58, "hydrogen_bonds_accepted": 0, "angle_from_the_leaving_atom": 106}]}, {"point": "saddle 1", "what": "Between the two ends of its descents, Si6–F10 forms and H22 moves from F10 to O12.", "unstable_mode_per_cm": "209i", "that_mode_mostly_changes": ["Si6–F10", "F10–H22"], "free_energy_at_25_C_kJ_per_mol": {"ωB97M-V": 37.4, "PBE0-D3(BJ)": 37.5, "r²SCAN-D4": 33.2, "LC-ωPBE-D3(BJ)": 41.3, "ωB97M-V in C-PCM": 36.5}, "energy_without_thermal_terms_by_ωB97M-V_kJ_per_mol": -40.5, "centre": "Si6", "centre's_charge": 1.99, "centre's_neighbours": [{"atoms": "Si6–O5", "group": "O(Si), which leaves", "length_ang": 1.622, "bond_order": 0.69, "charge": -1.02, "hydrogen_bonds_accepted": 0}, {"atoms": "Si6–O7", "group": "OH", "length_ang": 1.633, "bond_order": 0.77, "charge": -0.91, "hydrogen_bonds_accepted": 0, "angle_from_the_leaving_atom": 117}, {"atoms": "Si6–O8", "group": "OH", "length_ang": 1.647, "bond_order": 0.72, "charge": -0.88, "hydrogen_bonds_accepted": 1, "angle_from_the_leaving_atom": 115}, {"atoms": "Si6–F9", "group": "F", "length_ang": 1.634, "bond_order": 0.57, "charge": -0.61, "hydrogen_bonds_accepted": 0, "angle_from_the_leaving_atom": 101}, {"atoms": "Si6–F10", "group": "F", "length_ang": 2.231, "bond_order": 0.2, "charge": -0.63, "hydrogen_bonds_accepted": 1, "angle_from_the_leaving_atom": 84}], "other_changing_bonds": [{"atoms": "F10–H22", "length_ang": 1.267, "bond_order": 0.3}, {"atoms": "O12–H22", "length_ang": 1.106, "bond_order": 0.53}]}, {"point": "intermediate 1", "what": "an adduct", "molecules": "Si₂H₅O₆F₂⁻ + Cl⁻ + 2 H₃O⁺ + H₂O", "free_energy_at_25_C_kJ_per_mol": {"ωB97M-V": 23.3, "PBE0-D3(BJ)": 25.5, "r²SCAN-D4": 20.1, "LC-ωPBE-D3(BJ)": 29.8, "ωB97M-V in C-PCM": 37.3}, "energy_without_thermal_terms_by_ωB97M-V_kJ_per_mol": -71.9, "centre": "Si6", "centre's_charge": 1.96, "centre's_neighbours": [{"atoms": "Si6–O5", "group": "O(Si), which leaves", "length_ang": 1.663, "bond_order": 0.65, "charge": -1.02, "hydrogen_bonds_accepted": 0}, {"atoms": "Si6–O7", "group": "OH", "length_ang": 1.664, "bond_order": 0.73, "charge": -0.91, "hydrogen_bonds_accepted": 0, "angle_from_the_leaving_atom": 120}, {"atoms": "Si6–O8", "group": "OH", "length_ang": 1.701, "bond_order": 0.63, "charge": -0.84, "hydrogen_bonds_accepted": 1, "angle_from_the_leaving_atom": 116}, {"atoms": "Si6–F9", "group": "F", "length_ang": 1.718, "bond_order": 0.49, "charge": -0.65, "hydrogen_bonds_accepted": 0, "angle_from_the_leaving_atom": 93}, {"atoms": "Si6–F10", "group": "F", "length_ang": 1.724, "bond_order": 0.46, "charge": -0.62, "hydrogen_bonds_accepted": 1, "angle_from_the_leaving_atom": 90}]}, {"point": "saddle 2", "what": "Between the two ends of its descents, H20 moves from O14 to O5.", "unstable_mode_per_cm": "471i", "that_mode_mostly_changes": ["O5–H20", "O14–H20"], "free_energy_at_25_C_kJ_per_mol": {"ωB97M-V": 20.1, "PBE0-D3(BJ)": 20.5, "r²SCAN-D4": 14.0, "LC-ωPBE-D3(BJ)": 22.8, "ωB97M-V in C-PCM": 22.0}, "energy_without_thermal_terms_by_ωB97M-V_kJ_per_mol": -59.9, "note": "By ωB97M-V, with the thermal terms, it lies under a neighbouring minimum, and so is no barrier from that side.", "centre": "Si6", "centre's_charge": 1.98, "centre's_neighbours": [{"atoms": "Si6–O5", "group": "O(Si), which leaves", "length_ang": 1.823, "bond_order": 0.44, "charge": -0.93, "hydrogen_bonds_accepted": 1}, {"atoms": "Si6–O7", "group": "OH", "length_ang": 1.662, "bond_order": 0.71, "charge": -0.9, "hydrogen_bonds_accepted": 0, "angle_from_the_leaving_atom": 87}, {"atoms": "Si6–O8", "group": "OH", "length_ang": 1.677, "bond_order": 0.67, "charge": -0.85, "hydrogen_bonds_accepted": 1, "angle_from_the_leaving_atom": 88}, {"atoms": "Si6–F9", "group": "F", "length_ang": 1.69, "bond_order": 0.53, "charge": -0.64, "hydrogen_bonds_accepted": 0, "angle_from_the_leaving_atom": 179}, {"atoms": "Si6–F10", "group": "F", "length_ang": 1.631, "bond_order": 0.6, "charge": -0.6, "hydrogen_bonds_accepted": 0, "angle_from_the_leaving_atom": 89}], "other_changing_bonds": [{"atoms": "O5–H20", "length_ang": 1.23, "bond_order": 0.38}, {"atoms": "O14–H20", "length_ang": 1.186, "bond_order": 0.44}]}, {"point": "intermediate 2", "what": "an adduct", "molecules": "Si₂H₆O₆F₂ + Cl⁻ + H₃O⁺ + 2 H₂O", "free_energy_at_25_C_kJ_per_mol": {"ωB97M-V": 20.7, "PBE0-D3(BJ)": 23.8, "r²SCAN-D4": 18.7, "LC-ωPBE-D3(BJ)": 25.7, "ωB97M-V in C-PCM": 20.2}, "energy_without_thermal_terms_by_ωB97M-V_kJ_per_mol": -65.1, "centre": "Si6", "centre's_charge": 1.99, "centre's_neighbours": [{"atoms": "Si6–O5", "group": "OH(Si), which leaves", "length_ang": 1.88, "bond_order": 0.39, "charge": -0.87, "hydrogen_bonds_accepted": 0}, {"atoms": "Si6–O7", "group": "OH", "length_ang": 1.654, "bond_order": 0.72, "charge": -0.9, "hydrogen_bonds_accepted": 0, "angle_from_the_leaving_atom": 85}, {"atoms": "Si6–O8", "group": "OH", "length_ang": 1.668, "bond_order": 0.68, "charge": -0.86, "hydrogen_bonds_accepted": 1, "angle_from_the_leaving_atom": 86}, {"atoms": "Si6–F9", "group": "F", "length_ang": 1.675, "bond_order": 0.55, "charge": -0.63, "hydrogen_bonds_accepted": 0, "angle_from_the_leaving_atom": 180}, {"atoms": "Si6–F10", "group": "F", "length_ang": 1.624, "bond_order": 0.6, "charge": -0.59, "hydrogen_bonds_accepted": 0, "angle_from_the_leaving_atom": 87}]}, {"point": "saddle 3", "what": "Between the two ends of its descents, Si6–O5 breaks.", "unstable_mode_per_cm": "87i", "that_mode_mostly_changes": ["O5–Si6"], "free_energy_at_25_C_kJ_per_mol": {"ωB97M-V": 29.8, "PBE0-D3(BJ)": 33.9, "r²SCAN-D4": 29.1, "LC-ωPBE-D3(BJ)": 37.6, "ωB97M-V in C-PCM": 31.3}, "energy_without_thermal_terms_by_ωB97M-V_kJ_per_mol": -55.8, "centre": "Si6", "centre's_charge": 2.01, "centre's_neighbours": [{"atoms": "Si6–O5", "group": "OH(Si), which leaves", "length_ang": 2.15, "bond_order": 0.26, "charge": -0.87, "hydrogen_bonds_accepted": 0}, {"atoms": "Si6–O7", "group": "OH", "length_ang": 1.621, "bond_order": 0.79, "charge": -0.91, "hydrogen_bonds_accepted": 0, "angle_from_the_leaving_atom": 88}, {"atoms": "Si6–O8", "group": "OH", "length_ang": 1.656, "bond_order": 0.69, "charge": -0.86, "hydrogen_bonds_accepted": 1, "angle_from_the_leaving_atom": 80}, {"atoms": "Si6–F9", "group": "F", "length_ang": 1.643, "bond_order": 0.57, "charge": -0.62, "hydrogen_bonds_accepted": 0, "angle_from_the_leaving_atom": 175}, {"atoms": "Si6–F10", "group": "F", "length_ang": 1.612, "bond_order": 0.62, "charge": -0.58, "hydrogen_bonds_accepted": 0, "angle_from_the_leaving_atom": 82}]}, {"point": "the products' complex", "molecules": "SiH₄O₄ + SiH₂O₂F₂ + Cl⁻ + H₃O⁺ + 2 H₂O", "free_energy_at_25_C_kJ_per_mol": {"ωB97M-V": 6.5, "PBE0-D3(BJ)": 2.4, "r²SCAN-D4": 1.3, "LC-ωPBE-D3(BJ)": 13.0, "ωB97M-V in C-PCM": 7.6}, "energy_without_thermal_terms_by_ωB97M-V_kJ_per_mol": -75.0, "centre": "Si6", "centre's_charge": 2.07, "centre's_neighbours": [{"atoms": "Si6–O5", "group": "OH(Si), which leaves", "length_ang": 3.585, "bond_order": 0, "charge": -0.9, "hydrogen_bonds_accepted": 1}, {"atoms": "Si6–O7", "group": "OH", "length_ang": 1.604, "bond_order": 0.82, "charge": -0.92, "hydrogen_bonds_accepted": 0}, {"atoms": "Si6–O8", "group": "OH", "length_ang": 1.615, "bond_order": 0.77, "charge": -0.9, "hydrogen_bonds_accepted": 1}, {"atoms": "Si6–F9", "group": "F", "length_ang": 1.597, "bond_order": 0.64, "charge": -0.58, "hydrogen_bonds_accepted": 0}, {"atoms": "Si6–F10", "group": "F", "length_ang": 1.599, "bond_order": 0.64, "charge": -0.58, "hydrogen_bonds_accepted": 0}]}], "barrier": {"at_25_C_kJ_per_mol": {"ωB97M-V": 37.4, "PBE0-D3(BJ)": 37.5, "r²SCAN-D4": 33.2, "LC-ωPBE-D3(BJ)": 41.3, "ωB97M-V in C-PCM": 37.3}, "range_over_the_methods_kJ_per_mol": 8.1, "that_range_as_percent_of_ωB97M-V's_barrier": 22, "by_ωB97M-V_it_runs": "from the separate reactants to saddle 1", "its_parts_by_ωB97M-V_kJ_per_mol": {"energy_in_a_vacuum": -81.6, "the_continuum": 41.1, "zero_point_energy": 17.5, "thermal_enthalpy": -3.5, "minus_T_times_entropy": 63.9}, "the_same_rise_by_the_structures'_B3LYP-D4_kJ_per_mol": 28.5}, "rates": [{"celsius": 25, "barrier_by_ωB97M-V_kJ_per_mol": 37.4, "log10_of_the_rate_per_second_with_1_mol_per_L_of_etchant_with_its_parts_together": {"ωB97M-V": 6.2, "PBE0-D3(BJ)": 6.2, "r²SCAN-D4": 7.0, "LC-ωPBE-D3(BJ)": 5.6, "ωB97M-V in C-PCM": 6.3}}, {"celsius": 80, "barrier_by_ωB97M-V_kJ_per_mol": 49.3, "log10_of_the_rate_per_second_with_1_mol_per_L_of_etchant_with_its_parts_together": {"ωB97M-V": 5.6, "PBE0-D3(BJ)": 5.6, "r²SCAN-D4": 6.2, "LC-ωPBE-D3(BJ)": 5.0, "ωB97M-V in C-PCM": 5.5}}], "ways_into_side_wells": [{"from": "the reactants' complex", "to": "an adduct", "point": "saddle 4", "what": "Between the two ends of its descents, Si6–F10 forms and H19 moves from O13 to O8.", "unstable_mode_per_cm": "276i", "that_mode_mostly_changes": ["Si6–F10"], "free_energy_at_25_C_kJ_per_mol": {"ωB97M-V": 48.9, "PBE0-D3(BJ)": 51.7, "r²SCAN-D4": 44.7, "LC-ωPBE-D3(BJ)": 55.7, "ωB97M-V in C-PCM": 57.6}, "energy_without_thermal_terms_by_ωB97M-V_kJ_per_mol": -30.1, "centre": "Si6", "centre's_charge": 1.98, "centre's_neighbours": [{"atoms": "Si6–O5", "group": "O(Si), which leaves", "length_ang": 1.622, "bond_order": 0.71, "charge": -1.02, "hydrogen_bonds_accepted": 0}, {"atoms": "Si6–O7", "group": "OH", "length_ang": 1.632, "bond_order": 0.78, "charge": -0.9, "hydrogen_bonds_accepted": 0, "angle_from_the_leaving_atom": 119}, {"atoms": "Si6–O8", "group": "OH", "length_ang": 1.652, "bond_order": 0.69, "charge": -0.86, "hydrogen_bonds_accepted": 1, "angle_from_the_leaving_atom": 117}, {"atoms": "Si6–F9", "group": "F", "length_ang": 1.648, "bond_order": 0.57, "charge": -0.62, "hydrogen_bonds_accepted": 0, "angle_from_the_leaving_atom": 99}, {"atoms": "Si6–F10", "group": "F", "length_ang": 2.223, "bond_order": 0.19, "charge": -0.59, "hydrogen_bonds_accepted": 1, "angle_from_the_leaving_atom": 82}], "other_changing_bonds": [{"atoms": "O8–H19", "length_ang": 1.494, "bond_order": 0.19}, {"atoms": "O13–H19", "length_ang": 1.041, "bond_order": 0.62}]}], "net_reaction": {"about": "That bond's reaction with the neutral reagent, between separate molecules in the continuum with no explicit water, each at 1 mol/L but for water, which is pure. Against eight measured equilibria, ωB97M-V's net reactions are 28 kJ/mol (109%) too favourable for the four in which HF replaces a borate's OH, and 6 (47%) off on average for the rest. Against the NBS tables (Wagman et al., J. Phys. Chem. Ref. Data 11, Suppl. 2, 1982), ωB97M-V in SMD hydrates a lone HF 14 kJ/mol (43%) too weakly, and a water 4 kJ/mol (16%) too strongly, which by itself makes the side with HF too high.", "smiles": "F + O[Si](O)(O)O[Si](O)(O)F >> O[Si](O)(F)F + O[Si](O)(O)O", "free_energy_at_25_C_kJ_per_mol": {"ωB97M-V": -26.9, "PBE0-D3(BJ)": -25.4, "r²SCAN-D4": -29.9, "LC-ωPBE-D3(BJ)": -23.7, "CCSD(T)": -26.3, "ωB97M-V in C-PCM": -23.3}, "energy_without_thermal_terms_by_ωB97M-V_kJ_per_mol": -18.4}, "other_saddles_or_held_points": {"about": "These are the structures' own B3LYP-D4 energies, with no thermal terms, above the reactants' complex. None is on the paths above.", "list": [{"between": ["the products' complex", "intermediate 1"], "is_a_saddle": true, "energy_kJ_per_mol": 62.4, "changing_bonds_ang": ["O–Si 2.60"]}, {"between": ["the products' complex", "an adduct"], "is_a_saddle": true, "energy_kJ_per_mol": 70.0, "changing_bonds_ang": ["O–Si 1.89", "O–H 1.16", "O–H 1.09", "O–H 1.37", "O–H 1.26"]}]}, "starts_in_the_search": 11509, "series": ["Si–OSi(OH)₃, with OH or F on the centre, in which what changes is the number of F groups on the centre", "M(OH)₂F–OM(OH)₃, in which what changes is the element M", "Si(OH)₂F–OSi(OH)₃ with each etchant"], "structures_ang": {"the separate cluster": ["O -1.373 -2.008 1.056", "Si -1.193 -0.834 -0.059", "O -0.459 -1.336 -1.431", "O -2.723 -0.322 -0.278", "O -0.245 0.373 0.488", "Si 1.176 1.127 0.499", "O 1.483 1.993 -0.837", "O 2.341 0.025 0.709", "F 1.125 2.130 1.755", "H -0.593 -2.498 1.358", "H -0.848 -2.066 -1.935", "H -2.898 0.391 -0.910", "H 0.929 2.752 -1.075", "H 3.277 0.275 0.660"], "the reactants' complex": ["O 1.476 2.345 0.819", "Si 0.395 1.677 1.819", "O -1.104 1.911 1.169", "O 0.359 2.406 3.271", "O 0.692 0.084 1.973", "Si 0.487 -1.465 1.570", "O -1.049 -1.948 1.520", "O 1.243 -1.797 0.161", "F 1.170 -2.316 2.744", "F -2.323 -1.500 -0.728", "Cl 2.953 0.408 -1.039", "O 0.294 0.384 -2.632", "O -0.296 -2.080 -1.992", "O -1.811 0.871 -1.147", "H 1.990 1.758 0.206", "H -1.883 1.858 1.747", "H 1.117 2.330 3.871", "H -1.599 -1.784 0.708", "H 0.349 -2.152 -1.225", "H -2.093 -0.110 -0.943", "H 1.892 -1.126 -0.197", "H 1.181 0.503 -2.201", "H 0.367 0.744 -3.531", "H -1.217 -1.918 -1.530", "H -0.059 -1.189 -2.412", "H -1.546 1.301 -0.275", "H -0.985 0.805 -1.726"], "saddle 1": ["O 2.120 1.308 1.052", "Si 0.695 0.839 1.715", "O 0.420 1.801 2.995", "O 0.695 -0.751 2.147", "O -0.359 0.952 0.519", "Si -1.687 1.198 -0.378", "O -2.119 2.745 -0.679", "O -2.052 -0.009 -1.438", "F -2.854 0.856 0.713", "F -0.217 1.660 -1.991", "Cl 2.184 -1.996 -1.964", "O 2.025 0.981 -1.612", "O -1.972 -2.546 -0.419", "O 0.419 -2.654 0.340", "H 2.945 1.299 1.561", "H -0.313 1.609 3.601", "H 1.157 -1.042 2.949", "H -1.564 3.191 -1.338", "H -1.505 0.003 -2.241", "H 0.535 -1.950 1.049", "H 2.081 -0.018 -1.749", "H 0.982 1.297 -1.800", "H 2.201 1.138 -0.644", "H -0.579 -2.624 0.008", "H -2.178 -3.208 -1.098", "H 1.024 -2.412 -0.441", "H -2.085 -1.665 -0.854"], "intermediate 1": ["O 2.236 1.056 0.680", "Si 0.789 1.441 1.326", "O 0.043 2.600 0.390", "O 1.031 1.966 2.850", "O -0.289 0.250 1.329", "Si -0.461 -1.383 1.589", "O -1.383 -1.943 2.856", "O 0.251 -2.403 0.429", "F 0.974 -1.472 2.531", "F -1.886 -1.390 0.619", "Cl 2.124 0.522 -2.434", "O -0.586 1.785 -2.001", "O 0.205 -1.787 -2.022", "O -1.981 -0.359 -1.812", "H 2.280 0.875 -0.288", "H 0.450 3.480 0.332", "H 1.750 2.588 3.035", "H -0.875 -2.099 3.664", "H 0.245 -2.073 -1.018", "H -2.126 -0.661 -0.882", "H 1.145 -2.694 0.668", "H 0.314 1.413 -2.271", "H -0.443 2.165 -1.069", "H -0.680 -1.310 -2.120", "H 0.910 -1.081 -2.166", "H -2.819 -0.464 -2.291", "H -1.218 0.979 -1.922"], "saddle 2": ["O 0.877 -3.073 0.412", "Si -0.004 -1.701 0.379", "O -0.244 -1.087 1.888", "O -1.433 -2.141 -0.240", "O 0.685 -0.546 -0.587", "Si 2.046 0.606 -0.206", "O 2.366 -0.334 1.126", "O 0.913 1.842 -0.234", "F 3.302 1.685 0.133", "F 2.719 0.220 -1.641", "Cl -3.060 -0.043 -1.908", "O -2.130 0.872 2.232", "O -1.648 1.876 -0.027", "O -0.183 -0.219 -2.816", "H 1.762 -3.040 0.806", "H 0.568 -0.741 2.301", "H -2.017 -1.491 -0.695", "H 3.092 -0.033 1.692", "H -1.861 1.504 0.929", "H 0.264 -0.414 -1.736", "H 1.269 2.732 -0.084", "H -1.477 0.131 2.241", "H -1.883 1.452 2.970", "H -0.635 1.823 -0.159", "H -2.099 1.266 -0.685", "H -0.013 -0.988 -3.388", "H -1.176 -0.156 -2.700"], "intermediate 2": ["O 0.897 -3.067 0.397", "Si -0.016 -1.723 0.373", "O -0.262 -1.092 1.867", "O -1.424 -2.164 -0.276", "O 0.678 -0.540 -0.594", "Si 2.081 0.644 -0.189", "O 2.338 -0.328 1.124", "O 0.932 1.852 -0.240", "F 3.332 1.699 0.167", "F 2.736 0.229 -1.617", "Cl -3.103 -0.065 -1.820", "O -2.117 0.905 2.247", "O -1.649 1.875 -0.028", "O -0.202 -0.228 -2.905", "H 1.779 -3.025 0.796", "H 0.545 -0.753 2.293", "H -2.022 -1.509 -0.715", "H 3.050 -0.062 1.724", "H -1.852 1.520 0.937", "H 0.322 -0.442 -1.587", "H 1.269 2.751 -0.098", "H -1.483 0.149 2.248", "H -1.845 1.480 2.980", "H -0.643 1.822 -0.167", "H -2.108 1.249 -0.671", "H -0.054 -1.003 -3.471", "H -1.181 -0.173 -2.777"], "saddle 3": ["O 0.865 -3.226 0.174", "Si -0.058 -1.892 0.259", "O -0.004 -1.406 1.833", "O -1.528 -2.217 -0.328", "O 0.577 -0.571 -0.497", "Si 2.191 0.787 -0.084", "O 2.155 0.284 1.456", "O 1.073 1.856 -0.675", "F 3.435 1.846 0.090", "F 2.932 -0.133 -1.182", "Cl -3.211 0.098 -1.484", "O -1.364 0.972 2.435", "O -1.432 1.923 0.103", "O -0.377 -0.150 -2.846", "H 0.834 -3.788 -0.615", "H -0.022 -2.061 2.549", "H -2.124 -1.491 -0.645", "H 1.432 -0.289 1.783", "H -2.025 1.316 -0.447", "H 0.247 -0.389 -1.450", "H 1.392 2.767 -0.789", "H -0.831 1.526 3.028", "H -0.876 0.123 2.357", "H -1.407 1.547 1.082", "H -0.492 1.870 -0.260", "H -0.058 0.690 -3.215", "H -1.326 0.007 -2.633"], "the products' complex": ["O -2.606 -0.298 -2.719", "Si -1.698 -0.034 -1.390", "O -2.505 0.864 -0.313", "O -0.397 0.835 -1.901", "O -1.209 -1.476 -0.775", "Si 2.339 -1.282 -0.299", "O 1.362 -2.134 -1.244", "O 1.695 -0.790 1.097", "F 3.646 -2.164 -0.045", "F 2.905 0.022 -1.030", "Cl -1.759 1.147 2.681", "O 0.743 2.859 -0.498", "O 1.027 1.716 1.695", "O -0.658 -1.630 1.858", "H -3.347 -0.921 -2.670", "H -2.236 0.949 0.635", "H 0.154 0.500 -2.626", "H 0.384 -1.972 -1.178", "H 1.380 0.801 1.488", "H -0.815 -2.391 2.439", "H 0.847 -1.209 1.448", "H 1.598 3.090 -0.897", "H 0.930 2.226 0.764", "H -1.153 -1.600 0.209", "H 0.096 1.573 2.060", "H -1.073 -0.844 2.293", "H 0.350 2.163 -1.082"], "saddle 4": ["O 1.813 1.914 1.422", "Si 0.238 1.734 1.777", "O -0.763 2.506 0.722", "O -0.043 2.377 3.247", "O -0.242 0.191 1.673", "Si 0.042 -1.384 1.412", "O -0.949 -2.489 2.091", "O 0.707 -1.786 -0.046", "F 1.376 -1.573 2.361", "F -1.776 -1.173 0.150", "Cl 2.751 0.254 -1.006", "O 0.227 0.307 -2.835", "O -0.302 -2.130 -2.328", "O -1.790 0.818 -1.101", "H 2.171 1.434 0.633", "H -0.637 3.449 0.535", "H 0.538 2.144 3.988", "H -0.554 -2.996 2.818", "H 0.021 -2.078 -1.340", "H -1.791 -0.185 -0.476", "H 1.488 -1.230 -0.323", "H 1.085 0.419 -2.349", "H 0.355 0.669 -3.727", "H -1.265 -2.285 -2.328", "H -0.135 -1.176 -2.684", "H -1.476 1.537 -0.489", "H -1.089 0.731 -1.799"]}, "run_times": ["search by a learned potential (OrbMol-v2) plus a model of solvation (27 atoms): 1,000 s on 32 vCPUs (AMD EPYC).", "convergence of saddles, with the descents to their ends, by B3LYP-D4 in C-PCM water, in PySCF, 6 runs (27 atoms): 344 to 1,563 s each on 16 vCPUs (AMD EPYC, Intel Xeon).", "relaxation of the lowest candidates by B3LYP-D4 in C-PCM water, in PySCF, 5 runs (27 atoms): 229 to 520 s each on 16 vCPUs (AMD EPYC, Intel Xeon).", "vibrations by B3LYP-D4 in C-PCM water, in PySCF, 8 runs (27 atoms): 563 to 1,117 s each on 32 vCPUs (AMD EPYC).", "def2-TZVPD single points in PySCF, in four functionals in SMD water, and in ωB97M-V also in C-PCM and a vacuum, 12 runs (27 atoms): 528 to 847 s each on 8 vCPUs (AMD EPYC).", "search by a learned potential (OrbMol-v2) plus a model of solvation, 4 runs (13 to 14 atoms): 110 to 255 s each on 16 vCPUs (AMD EPYC, Intel Xeon).", "relaxation of the lowest candidates by B3LYP-D4 in C-PCM water, in PySCF (14 atoms): 283 s on 8 vCPUs (AMD EPYC).", "vibrations by B3LYP-D4 in C-PCM water, in PySCF (14 atoms): 184 s on 16 vCPUs (AMD EPYC).", "relaxation of the lowest candidates by B3LYP-D4 in C-PCM water, in PySCF, 9 runs (2 to 13 atoms): 12 to 258 s each on 4 vCPUs (AMD EPYC).", "vibrations by B3LYP-D4 in C-PCM water, in PySCF, 5 runs (2 to 13 atoms): 7 to 188 s each on 4 vCPUs (AMD EPYC).", "def2-TZVPD single points in PySCF, in four functionals in SMD water, and in ωB97M-V also in C-PCM and a vacuum, 6 runs (2 to 14 atoms): 11 to 247 s each on 4 vCPUs (AMD EPYC, Intel Xeon).", "search by a learned potential (OrbMol-v2) plus a model of solvation, 3 runs (2 to 9 atoms): 11 to 208 s each on 4 vCPUs (AMD EPYC)."]}